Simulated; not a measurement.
{"formula": "TaNiRh", "space_group": "P6_3/mmc", "property": "orbital make-up of the electronic states", "method": {"name": "r²SCAN, with Löwdin's projections of the states", "program": "our DFT code", "known_error": "In our tests on 61 crystals, our DFT code and VASP agreed within 0.05 eV on a centre and 1 point on a share nine times in ten, but another choice of orbitals often changes a share by 10 to 60% of itself, and typically moves a centre by 0.1 eV, or by 0.3 for an early metal's d and 0.7 for a metal's p."}, "notes": ["Our DFT code projects the states on free atoms' orbitals, made orthogonal by Löwdin's method, and our own script averages over energy, so counts and shares are approximate.", "A shell's centre is the mean energy of the middle 80% of its filled states, over all its element's atoms, and its marks are the means around their 10% and 90% points. Its count includes its share of the bonds, so a formally empty shell has one too.", "Energies are from the Fermi level, and states are counted down to −12 eV, or −17 for Ta 5d. A shell may have gaps between its marks, so its centre is a mean and needn't be a level. Weight in a distant band can pull a mark far out, and the centre too.", "Densities of states are of both spins, and are converged to about 5%, except beside narrow peaks and in dips. Those at the Fermi level are averaged over about 0.1 eV, so beside a steep edge they take in its tail.", "The rest of the states lies in shells that aren't named, such as most elements' outer s, or in no orbital, as between the atoms. Most metals' empty p shells aren't projected on, so their neighbours' counts and shares take in part of that weight.", "These states are calculated without spin–orbit coupling, which would split Ta 5d."], "values": {"filled_shells": {"Ta 5d": {"electrons_per_atom": 3.9, "centre_eV": -3.61, "lower_mark_eV": -5.8, "upper_mark_eV": -1.0}, "Ni 3d": {"electrons_per_atom": 8.8, "centre_eV": -2.86, "lower_mark_eV": -4.6, "upper_mark_eV": -1.6}, "Rh 4d": {"electrons_per_atom": 8.2, "centre_eV": -3.57, "lower_mark_eV": -5.6, "upper_mark_eV": -1.4}}, "states_at_the_fermi_level_per_eV_per_atom": 0.3, "mean_states_per_eV_per_atom_in_ranges_from_the_fermi_level": {"−1.5 to 0 eV": 0.55, "−0.3 to 0 eV": 0.27, "0 to 0.3 eV": 0.69, "0 to 1.5 eV": 0.81}, "shares_at_the_fermi_level_percent": {"Rh 4d": 33, "Ta 5d": 31, "Ni 3d": 15, "the rest": 21}, "states_at_the_fermi_level_per_eV_per_atom_of_its_element": {"Ta 5d": 0.29, "Ni 3d": 0.13, "Rh 4d": 0.3}}, "structure": {"cell": {"a": 4.248, "c": 5.303}, "sites": [["Ta", "2c", "1/3", "2/3", 0.25], ["Ni", "2d", "1/3", "2/3", 0.75], ["Rh", "2a", 0, 0, 0]], "relaxed_in": "r²SCAN", "starting_structure": "a calculated one from the Alexandria database"}, "ground_state": {"method": "r²SCAN", "program": "our DFT code", "energy_above_hull_meV_per_atom": 41, "magnetic_order": "none"}, "notes_on_the_results": {"notes": ["Within 1.5 eV of the Fermi level the density of states, per eV and atom and averaged over about 0.1 eV, is highest (1.31) at +0.60 eV. It stays above half of that from +0.12 to +0.97 eV. Within 1.5 eV of the Fermi level it is lowest (0.24) at −0.05 eV."]}, "run_times": {"this_property": ["Our DFT code, r²SCAN single point with density of states (6 atoms, 700 k-points, 4,212-point k-mesh for the density of states): 24 s on 4 vCPUs (AMD EPYC)."]}}